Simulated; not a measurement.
{"formula": "CaZn2", "space_group": "Imma", "property": "stiffness", "units": {"bulk modulus": "GPa", "isotropic shear modulus": "GPa", "isotropic Young's modulus": "GPa", "elastic constant C₁₁": "GPa", "elastic constant C₁₂": "GPa", "elastic constant C₁₃": "GPa", "elastic constant C₃₃": "GPa", "elastic constant C₄₄": "GPa", "elastic constant C₆₆": "GPa"}, "notes": ["The starting structure is a calculated one from the Materials Project, with 6 atoms in the primitive cell.", "A method without structure_from relaxed the crystal itself. Its time sums all of its runs on this crystal, with any search of magnetic orders. A method with structure_from starts from that ground state, whose runs its time leaves out, and so does one with relaxed_again_from, which then relaxes the crystal by its own method. Runs on elements and free atoms, which many crystals share, are mostly left out too. Machines differ, so like runs' times can differ severalfold. K-points are counted before symmetry."], "notes_on_several_methods": [{"methods": ["B3LYP", "PBE0", "r²SCAN0", "r²SCANh"], "note": "With unscreened exchange a metal's shear constants may be further off."}, {"methods": ["B3LYP", "HSE06", "HSE06+D3", "HSEsol", "PBE0", "r²SCAN0", "r²SCANh"], "note": "Those differ slightly, which adds to the error of any difference between the runs, and can by itself fail a check."}], "calculated": {"learned potentials": [{"method": "PET-MAD, Reuss's bound at 300 K, on a structure that the potential relaxed and DFT didn't", "program": "the learned potential PET-MAD", "relaxed_again_from": "r²SCAN", "calculation": "quasi-harmonic phonons in a learned potential", "values": {"bulk modulus": 44.3}, "details": {"bulk modulus": "and 47.6 at 0 K without vibrations"}, "vCPU_hours": 0.11, "longest_run": "The learned potential PET-MAD, relaxation, and quasi-harmonic phonons in supercells (6-atom unit cell): 91 s on 4 vCPUs (Intel Xeon)"}, {"method": "PET-OMat, Reuss's bound at 300 K, on a structure that the potential relaxed and DFT didn't", "program": "the learned potential PET-OMat", "relaxed_again_from": "r²SCAN", "calculation": "quasi-harmonic phonons in a learned potential", "values": {"bulk modulus": 35.5}, "details": {"bulk modulus": "and 42.4 at 0 K without vibrations"}, "vCPU_hours": 0.1, "longest_run": "The learned potential PET-OMat, relaxation, and quasi-harmonic phonons in supercells (6-atom unit cell): 82 s on 4 vCPUs (Intel Xeon)"}], "the local density approximation": [{"method": "LDA", "program": "our DFT code", "structure_from": "LDA", "calculation": "small strains", "values": {"bulk modulus": 58.6, "isotropic shear modulus": 28.1, "isotropic Young's modulus": 72.7, "isotropic Poisson's ratio": 0.293, "elastic constant C₁₁": 130, "elastic constant C₁₂": 19.1, "elastic constant C₁₃": 42.3, "elastic constant C₃₃": 84.1, "elastic constant C₄₄": 24.6, "elastic constant C₆₆": 17.7}, "details": {"elastic constant C₁₁": "with a, b and c as the axes of 4.44, 7.13 and 7.22 Å", "elastic constant C₁₂": "with a, b and c as the axes of 4.44, 7.13 and 7.22 Å", "elastic constant C₁₃": "with a, b and c as the axes of 4.44, 7.13 and 7.22 Å", "elastic constant C₃₃": "with a, b and c as the axes of 4.44, 7.13 and 7.22 Å", "elastic constant C₄₄": "with a, b and c as the axes of 4.44, 7.13 and 7.22 Å", "elastic constant C₆₆": "with a, b and c as the axes of 4.44, 7.13 and 7.22 Å"}, "vCPU_hours": 1.6, "longest_run": "Our DFT code, LDA relaxation in a fixed cell for the elastic constants (6 atoms, 15×15×15 k-mesh, 4 steps): 1.9 min on 16 vCPUs (Intel Xeon)"}], "GGAs": [{"method": "AM05", "program": "VASP 6.6.1", "structure_from": "AM05", "calculation": "small strains", "values": {"bulk modulus": 49.9, "isotropic shear modulus": 26.5, "isotropic Young's modulus": 67.6, "isotropic Poisson's ratio": 0.274, "elastic constant C₁₁": 114, "elastic constant C₁₂": 14.3, "elastic constant C₁₃": 35.5, "elastic constant C₃₃": 72.9, "elastic constant C₄₄": 23.8, "elastic constant C₆₆": 17.6}, "details": {"elastic constant C₁₁": "with a, b and c as the axes of 4.51, 7.26 and 7.41 Å", "elastic constant C₁₂": "with a, b and c as the axes of 4.51, 7.26 and 7.41 Å", "elastic constant C₁₃": "with a, b and c as the axes of 4.51, 7.26 and 7.41 Å", "elastic constant C₃₃": "with a, b and c as the axes of 4.51, 7.26 and 7.41 Å", "elastic constant C₄₄": "with a, b and c as the axes of 4.51, 7.26 and 7.41 Å", "elastic constant C₆₆": "with a, b and c as the axes of 4.51, 7.26 and 7.41 Å"}}, {"method": "BLYP", "program": "our DFT code", "structure_from": "BLYP", "calculation": "small strains", "values": {"isotropic shear modulus": 15.6, "isotropic Young's modulus": 40.9, "isotropic Poisson's ratio": 0.31, "elastic constant C₁₁": 66.6, "elastic constant C₁₂": 36.8, "elastic constant C₁₃": 25.2, "elastic constant C₃₃": 37.1, "elastic constant C₄₄": 18.9, "elastic constant C₆₆": 14.9}, "details": {"elastic constant C₁₁": "with a, b and c as the axes of 4.54, 4.54 and 3.90 Å of the calculated P6/mmm cell", "elastic constant C₁₂": "with a, b and c as the axes of 4.54, 4.54 and 3.90 Å of the calculated P6/mmm cell", "elastic constant C₁₃": "with a, b and c as the axes of 4.54, 4.54 and 3.90 Å of the calculated P6/mmm cell", "elastic constant C₃₃": "with a, b and c as the axes of 4.54, 4.54 and 3.90 Å of the calculated P6/mmm cell", "elastic constant C₄₄": "with a, b and c as the axes of 4.54, 4.54 and 3.90 Å of the calculated P6/mmm cell", "elastic constant C₆₆": "with a, b and c as the axes of 4.54, 4.54 and 3.90 Å of the calculated P6/mmm cell"}, "vCPU_hours": 0.29, "longest_run": "Our DFT code, BLYP relaxation in a fixed cell for the elastic constants (3 atoms, 4,864 k-points, 3 steps): 32 s on 16 vCPUs (AMD EPYC)", "time_is_shared_with": ["BLYP, Hill's mean", "BLYP, Reuss's bound, as under hydrostatic pressure"]}, {"method": "BLYP, Hill's mean", "program": "our DFT code", "structure_from": "BLYP", "calculation": "small strains", "values": {"bulk modulus": 35.8}, "vCPU_hours": 0.29, "longest_run": "Our DFT code, BLYP relaxation in a fixed cell for the elastic constants (3 atoms, 4,864 k-points, 3 steps): 32 s on 16 vCPUs (AMD EPYC)", "time_is_shared_with": ["BLYP, Reuss's bound, as under hydrostatic pressure", "BLYP"]}, {"method": "BLYP, Reuss's bound, as under hydrostatic pressure", "program": "our DFT code", "structure_from": "BLYP", "calculation": "small strains", "values": {"bulk modulus": 33.4}, "vCPU_hours": 0.29, "longest_run": "Our DFT code, BLYP relaxation in a fixed cell for the elastic constants (3 atoms, 4,864 k-points, 3 steps): 32 s on 16 vCPUs (AMD EPYC)", "time_is_shared_with": ["BLYP, Hill's mean", "BLYP"]}, {"method": "PBE", "program": "our DFT code", "structure_from": "PBE", "calculation": "small strains", "values": {"bulk modulus": 44.3, "isotropic shear modulus": 23.6, "isotropic Young's modulus": 60.1, "isotropic Poisson's ratio": 0.274, "elastic constant C₁₁": 99.8, "elastic constant C₁₂": 14.1, "elastic constant C₁₃": 33.3, "elastic constant C₃₃": 67.2, "elastic constant C₄₄": 21.9, "elastic constant C₆₆": 15.9}, "details": {"elastic constant C₁₁": "with a, b and c as the axes of 4.59, 7.37 and 7.57 Å", "elastic constant C₁₂": "with a, b and c as the axes of 4.59, 7.37 and 7.57 Å", "elastic constant C₁₃": "with a, b and c as the axes of 4.59, 7.37 and 7.57 Å", "elastic constant C₃₃": "with a, b and c as the axes of 4.59, 7.37 and 7.57 Å", "elastic constant C₄₄": "with a, b and c as the axes of 4.59, 7.37 and 7.57 Å", "elastic constant C₆₆": "with a, b and c as the axes of 4.59, 7.37 and 7.57 Å"}, "vCPU_hours": 2.0, "longest_run": "Our DFT code, PBE relaxation in a fixed cell for the elastic constants (6 atoms, 15×15×15 k-mesh, 4 steps): 2.6 min on 16 vCPUs (Intel Xeon)"}, {"method": "PBEsol", "program": "our DFT code", "structure_from": "PBEsol", "calculation": "small strains", "values": {"bulk modulus": 51.5, "isotropic shear modulus": 26.8, "isotropic Young's modulus": 68.4, "isotropic Poisson's ratio": 0.279, "elastic constant C₁₁": 117, "elastic constant C₁₂": 15.1, "elastic constant C₁₃": 36.7, "elastic constant C₃₃": 76.1, "elastic constant C₄₄": 23.9, "elastic constant C₆₆": 17.4}, "details": {"elastic constant C₁₁": "with a, b and c as the axes of 4.51, 7.25 and 7.37 Å", "elastic constant C₁₂": "with a, b and c as the axes of 4.51, 7.25 and 7.37 Å", "elastic constant C₁₃": "with a, b and c as the axes of 4.51, 7.25 and 7.37 Å", "elastic constant C₃₃": "with a, b and c as the axes of 4.51, 7.25 and 7.37 Å", "elastic constant C₄₄": "with a, b and c as the axes of 4.51, 7.25 and 7.37 Å", "elastic constant C₆₆": "with a, b and c as the axes of 4.51, 7.25 and 7.37 Å"}, "vCPU_hours": 1.9, "longest_run": "Our DFT code, PBEsol relaxation in a fixed cell for the elastic constants (6 atoms, 15×15×15 k-mesh, 5 steps): 1.7 min on 16 vCPUs (Intel Xeon)"}, {"method": "PBEsol, Reuss's bound at 300 K, on the crystal relaxed again in that", "program": "Our DFT code; the learned potential PET-OMAD; the learned potential PET-MAD; the learned potential PET-OMat", "relaxed_again_from": "r²SCAN", "calculation": "quasi-harmonic phonons", "notes": ["Learned potentials only chose its wavevectors and screened its stability."], "values": {"bulk modulus": 46.9}, "details": {"bulk modulus": "and 50.9 at 0 K without vibrations"}, "vCPU_hours": 1.0, "longest_run": "Our DFT code, PBEsol single point (12 atoms, 140 k-points): 42 s on 4 vCPUs (Intel Xeon)"}, {"method": "revPBE", "program": "our DFT code", "structure_from": "revPBE", "calculation": "small strains", "values": {"bulk modulus": 39.8, "isotropic shear modulus": 22.0, "isotropic Young's modulus": 55.8, "isotropic Poisson's ratio": 0.266, "elastic constant C₁₁": 90.0, "elastic constant C₁₂": 12.6, "elastic constant C₁₃": 30.8, "elastic constant C₃₃": 61.2, "elastic constant C₄₄": 21.0, "elastic constant C₆₆": 15.3}, "details": {"elastic constant C₁₁": "with a, b and c as the axes of 4.64, 7.46 and 7.68 Å", "elastic constant C₁₂": "with a, b and c as the axes of 4.64, 7.46 and 7.68 Å", "elastic constant C₁₃": "with a, b and c as the axes of 4.64, 7.46 and 7.68 Å", "elastic constant C₃₃": "with a, b and c as the axes of 4.64, 7.46 and 7.68 Å", "elastic constant C₄₄": "with a, b and c as the axes of 4.64, 7.46 and 7.68 Å", "elastic constant C₆₆": "with a, b and c as the axes of 4.64, 7.46 and 7.68 Å"}, "vCPU_hours": 2.0, "longest_run": "Our DFT code, revPBE relaxation in a fixed cell for the elastic constants (6 atoms, 15×15×15 k-mesh, 4 steps): 99 s on 16 vCPUs (Intel Xeon)"}, {"method": "RPBE", "program": "our DFT code", "structure_from": "RPBE", "calculation": "small strains", "values": {"bulk modulus": 38.4, "isotropic shear modulus": 21.5, "isotropic Young's modulus": 54.4, "isotropic Poisson's ratio": 0.264, "elastic constant C₁₁": 86.9, "elastic constant C₁₂": 12.2, "elastic constant C₁₃": 30.0, "elastic constant C₃₃": 59.4, "elastic constant C₄₄": 20.7, "elastic constant C₆₆": 15.2}, "details": {"elastic constant C₁₁": "with a, b and c as the axes of 4.65, 7.49 and 7.72 Å", "elastic constant C₁₂": "with a, b and c as the axes of 4.65, 7.49 and 7.72 Å", "elastic constant C₁₃": "with a, b and c as the axes of 4.65, 7.49 and 7.72 Å", "elastic constant C₃₃": "with a, b and c as the axes of 4.65, 7.49 and 7.72 Å", "elastic constant C₄₄": "with a, b and c as the axes of 4.65, 7.49 and 7.72 Å", "elastic constant C₆₆": "with a, b and c as the axes of 4.65, 7.49 and 7.72 Å"}, "vCPU_hours": 1.4, "longest_run": "Our DFT code, RPBE relaxation in a fixed cell for the elastic constants (6 atoms, 15×15×15 k-mesh, 4 steps): 78 s on 16 vCPUs (AMD EPYC)"}], "GGAs with dispersion forces": [{"method": "BEEF-vdW", "program": "VASP 6.6.1", "structure_from": "BEEF-vdW", "calculation": "small strains", "values": {"bulk modulus": 38.8, "isotropic shear modulus": 21.3, "isotropic Young's modulus": 54.0, "isotropic Poisson's ratio": 0.268, "elastic constant C₁₁": 88.0, "elastic constant C₁₂": 13.3, "elastic constant C₁₃": 31.3, "elastic constant C₃₃": 60.4, "elastic constant C₄₄": 20.8, "elastic constant C₆₆": 15.3}, "details": {"elastic constant C₁₁": "with a, b and c as the axes of 4.62, 7.43 and 7.69 Å", "elastic constant C₁₂": "with a, b and c as the axes of 4.62, 7.43 and 7.69 Å", "elastic constant C₁₃": "with a, b and c as the axes of 4.62, 7.43 and 7.69 Å", "elastic constant C₃₃": "with a, b and c as the axes of 4.62, 7.43 and 7.69 Å", "elastic constant C₄₄": "with a, b and c as the axes of 4.62, 7.43 and 7.69 Å", "elastic constant C₆₆": "with a, b and c as the axes of 4.62, 7.43 and 7.69 Å"}}, {"method": "optB86b-vdW", "program": "VASP 6.6.1", "structure_from": "optB86b-vdW", "calculation": "small strains", "values": {"bulk modulus": 48.6, "isotropic shear modulus": 24.8, "isotropic Young's modulus": 63.7, "isotropic Poisson's ratio": 0.282, "elastic constant C₁₁": 108, "elastic constant C₁₂": 16.8, "elastic constant C₁₃": 37.6, "elastic constant C₃₃": 71.8, "elastic constant C₄₄": 22.6, "elastic constant C₆₆": 17.0}, "details": {"elastic constant C₁₁": "with a, b and c as the axes of 4.52, 7.27 and 7.49 Å", "elastic constant C₁₂": "with a, b and c as the axes of 4.52, 7.27 and 7.49 Å", "elastic constant C₁₃": "with a, b and c as the axes of 4.52, 7.27 and 7.49 Å", "elastic constant C₃₃": "with a, b and c as the axes of 4.52, 7.27 and 7.49 Å", "elastic constant C₄₄": "with a, b and c as the axes of 4.52, 7.27 and 7.49 Å", "elastic constant C₆₆": "with a, b and c as the axes of 4.52, 7.27 and 7.49 Å"}}, {"method": "optB88-vdW", "program": "VASP 6.6.1", "structure_from": "optB88-vdW", "calculation": "small strains", "values": {"bulk modulus": 46.2, "isotropic shear modulus": 23.0, "isotropic Young's modulus": 59.2, "isotropic Poisson's ratio": 0.287, "elastic constant C₁₁": 102, "elastic constant C₁₂": 17.5, "elastic constant C₁₃": 37.1, "elastic constant C₃₃": 69.5, "elastic constant C₄₄": 21.5, "elastic constant C₆₆": 15.8}, "details": {"elastic constant C₁₁": "with a, b and c as the axes of 4.54, 7.30 and 7.53 Å", "elastic constant C₁₂": "with a, b and c as the axes of 4.54, 7.30 and 7.53 Å", "elastic constant C₁₃": "with a, b and c as the axes of 4.54, 7.30 and 7.53 Å", "elastic constant C₃₃": "with a, b and c as the axes of 4.54, 7.30 and 7.53 Å", "elastic constant C₄₄": "with a, b and c as the axes of 4.54, 7.30 and 7.53 Å", "elastic constant C₆₆": "with a, b and c as the axes of 4.54, 7.30 and 7.53 Å"}}, {"method": "PBE+D3", "program": "our DFT code", "structure_from": "PBE+D3", "calculation": "small strains", "values": {"bulk modulus": 51.1, "isotropic shear modulus": 26.9, "isotropic Young's modulus": 68.7, "isotropic Poisson's ratio": 0.276, "elastic constant C₁₁": 116, "elastic constant C₁₂": 14.8, "elastic constant C₁₃": 35.5, "elastic constant C₃₃": 75.8, "elastic constant C₄₄": 23.5, "elastic constant C₆₆": 18.3}, "details": {"elastic constant C₁₁": "with a, b and c as the axes of 4.52, 7.22 and 7.40 Å", "elastic constant C₁₂": "with a, b and c as the axes of 4.52, 7.22 and 7.40 Å", "elastic constant C₁₃": "with a, b and c as the axes of 4.52, 7.22 and 7.40 Å", "elastic constant C₃₃": "with a, b and c as the axes of 4.52, 7.22 and 7.40 Å", "elastic constant C₄₄": "with a, b and c as the axes of 4.52, 7.22 and 7.40 Å", "elastic constant C₆₆": "with a, b and c as the axes of 4.52, 7.22 and 7.40 Å"}, "vCPU_hours": 1.9, "longest_run": "Our DFT code, PBE+D3 relaxation in a fixed cell for the elastic constants (6 atoms, 15×15×15 k-mesh, 5 steps): 1.8 min on 16 vCPUs (AMD EPYC)"}, {"method": "rev-vdW-DF2", "program": "VASP 6.6.1", "structure_from": "rev-vdW-DF2", "calculation": "small strains", "values": {"bulk modulus": 46.8, "isotropic shear modulus": 24.1, "isotropic Young's modulus": 61.7, "isotropic Poisson's ratio": 0.28, "elastic constant C₁₁": 105, "elastic constant C₁₂": 15.8, "elastic constant C₁₃": 35.8, "elastic constant C₃₃": 70.6, "elastic constant C₄₄": 22.2, "elastic constant C₆₆": 16.4}, "details": {"elastic constant C₁₁": "with a, b and c as the axes of 4.54, 7.29 and 7.50 Å", "elastic constant C₁₂": "with a, b and c as the axes of 4.54, 7.29 and 7.50 Å", "elastic constant C₁₃": "with a, b and c as the axes of 4.54, 7.29 and 7.50 Å", "elastic constant C₃₃": "with a, b and c as the axes of 4.54, 7.29 and 7.50 Å", "elastic constant C₄₄": "with a, b and c as the axes of 4.54, 7.29 and 7.50 Å", "elastic constant C₆₆": "with a, b and c as the axes of 4.54, 7.29 and 7.50 Å"}}, {"method": "revPBE+D3", "program": "our DFT code", "structure_from": "revPBE+D3", "calculation": "small strains", "values": {"bulk modulus": 52.0, "isotropic shear modulus": 28.2, "isotropic Young's modulus": 71.7, "isotropic Poisson's ratio": 0.27, "elastic constant C₁₁": 121, "elastic constant C₁₂": 13.7, "elastic constant C₁₃": 34.4, "elastic constant C₃₃": 76.8, "elastic constant C₄₄": 24.0, "elastic constant C₆₆": 19.9}, "details": {"elastic constant C₁₁": "with a, b and c as the axes of 4.50, 7.18 and 7.36 Å", "elastic constant C₁₂": "with a, b and c as the axes of 4.50, 7.18 and 7.36 Å", "elastic constant C₁₃": "with a, b and c as the axes of 4.50, 7.18 and 7.36 Å", "elastic constant C₃₃": "with a, b and c as the axes of 4.50, 7.18 and 7.36 Å", "elastic constant C₄₄": "with a, b and c as the axes of 4.50, 7.18 and 7.36 Å", "elastic constant C₆₆": "with a, b and c as the axes of 4.50, 7.18 and 7.36 Å"}, "vCPU_hours": 1.8, "longest_run": "Our DFT code, revPBE+D3 relaxation in a fixed cell for the elastic constants (6 atoms, 15×15×15 k-mesh, 4 steps): 2.6 min on 16 vCPUs (Intel Xeon)"}, {"method": "rVV10", "program": "VASP 6.6.1", "structure_from": "rVV10", "calculation": "small strains", "values": {"bulk modulus": 45.1, "isotropic shear modulus": 21.9, "isotropic Young's modulus": 56.5, "isotropic Poisson's ratio": 0.291, "elastic constant C₁₁": 96.8, "elastic constant C₁₂": 18.2, "elastic constant C₁₃": 37.4, "elastic constant C₃₃": 69.3, "elastic constant C₄₄": 21.2, "elastic constant C₆₆": 15.2}, "details": {"elastic constant C₁₁": "with a, b and c as the axes of 4.57, 7.35 and 7.61 Å", "elastic constant C₁₂": "with a, b and c as the axes of 4.57, 7.35 and 7.61 Å", "elastic constant C₁₃": "with a, b and c as the axes of 4.57, 7.35 and 7.61 Å", "elastic constant C₃₃": "with a, b and c as the axes of 4.57, 7.35 and 7.61 Å", "elastic constant C₄₄": "with a, b and c as the axes of 4.57, 7.35 and 7.61 Å", "elastic constant C₆₆": "with a, b and c as the axes of 4.57, 7.35 and 7.61 Å"}}, {"method": "vdW-DF-cx", "program": "VASP 6.6.1", "structure_from": "vdW-DF-cx", "calculation": "small strains", "values": {"bulk modulus": 50.8, "isotropic shear modulus": 26.3, "isotropic Young's modulus": 67.3, "isotropic Poisson's ratio": 0.279, "elastic constant C₁₁": 115, "elastic constant C₁₂": 16.4, "elastic constant C₁₃": 37.4, "elastic constant C₃₃": 74.4, "elastic constant C₄₄": 23.6, "elastic constant C₆₆": 17.9}, "details": {"elastic constant C₁₁": "with a, b and c as the axes of 4.50, 7.24 and 7.43 Å", "elastic constant C₁₂": "with a, b and c as the axes of 4.50, 7.24 and 7.43 Å", "elastic constant C₁₃": "with a, b and c as the axes of 4.50, 7.24 and 7.43 Å", "elastic constant C₃₃": "with a, b and c as the axes of 4.50, 7.24 and 7.43 Å", "elastic constant C₄₄": "with a, b and c as the axes of 4.50, 7.24 and 7.43 Å", "elastic constant C₆₆": "with a, b and c as the axes of 4.50, 7.24 and 7.43 Å"}}, {"method": "vdW-DF2", "program": "VASP 6.6.1", "structure_from": "vdW-DF2", "calculation": "small strains", "values": {"isotropic shear modulus": 15.1, "isotropic Young's modulus": 39.6, "isotropic Poisson's ratio": 0.31, "elastic constant C₁₁": 62.9, "elastic constant C₁₂": 33.4, "elastic constant C₁₃": 24.0, "elastic constant C₃₃": 38.6, "elastic constant C₄₄": 17.3, "elastic constant C₆₆": 14.8}, "details": {"elastic constant C₁₁": "with a, b and c as the axes of 4.60, 4.60 and 3.85 Å of the calculated P6/mmm cell", "elastic constant C₁₂": "with a, b and c as the axes of 4.60, 4.60 and 3.85 Å of the calculated P6/mmm cell", "elastic constant C₁₃": "with a, b and c as the axes of 4.60, 4.60 and 3.85 Å of the calculated P6/mmm cell", "elastic constant C₃₃": "with a, b and c as the axes of 4.60, 4.60 and 3.85 Å of the calculated P6/mmm cell", "elastic constant C₄₄": "with a, b and c as the axes of 4.60, 4.60 and 3.85 Å of the calculated P6/mmm cell", "elastic constant C₆₆": "with a, b and c as the axes of 4.60, 4.60 and 3.85 Å of the calculated P6/mmm cell"}}, {"method": "vdW-DF2, Hill's mean", "program": "VASP 6.6.1", "structure_from": "vdW-DF2", "calculation": "small strains", "values": {"bulk modulus": 34.7}}, {"method": "vdW-DF2, Reuss's bound, as under hydrostatic pressure", "program": "VASP 6.6.1", "structure_from": "vdW-DF2", "calculation": "small strains", "values": {"bulk modulus": 33.1}}, {"method": "vdW-DF3-opt2", "program": "VASP 6.6.1", "structure_from": "vdW-DF3-opt2", "calculation": "small strains", "values": {"bulk modulus": 48.3, "isotropic shear modulus": 24.4, "isotropic Young's modulus": 62.7, "isotropic Poisson's ratio": 0.284, "elastic constant C₁₁": 108, "elastic constant C₁₂": 17.2, "elastic constant C₁₃": 37.9, "elastic constant C₃₃": 71.8, "elastic constant C₄₄": 22.4, "elastic constant C₆₆": 16.6}, "details": {"elastic constant C₁₁": "with a, b and c as the axes of 4.52, 7.26 and 7.49 Å", "elastic constant C₁₂": "with a, b and c as the axes of 4.52, 7.26 and 7.49 Å", "elastic constant C₁₃": "with a, b and c as the axes of 4.52, 7.26 and 7.49 Å", "elastic constant C₃₃": "with a, b and c as the axes of 4.52, 7.26 and 7.49 Å", "elastic constant C₄₄": "with a, b and c as the axes of 4.52, 7.26 and 7.49 Å", "elastic constant C₆₆": "with a, b and c as the axes of 4.52, 7.26 and 7.49 Å"}}], "meta-GGAs": [{"method": "LAK", "program": "VASP 6.6.1", "structure_from": "LAK", "calculation": "small strains", "values": {"bulk modulus": 47.4, "isotropic shear modulus": 25.4, "isotropic Young's modulus": 64.6, "isotropic Poisson's ratio": 0.273, "elastic constant C₁₁": 113, "elastic constant C₁₂": 13.6, "elastic constant C₁₃": 32.8, "elastic constant C₃₃": 67.8, "elastic constant C₄₄": 24.0, "elastic constant C₆₆": 16.8}, "details": {"elastic constant C₁₁": "with a, b and c as the axes of 4.60, 7.40 and 7.61 Å", "elastic constant C₁₂": "with a, b and c as the axes of 4.60, 7.40 and 7.61 Å", "elastic constant C₁₃": "with a, b and c as the axes of 4.60, 7.40 and 7.61 Å", "elastic constant C₃₃": "with a, b and c as the axes of 4.60, 7.40 and 7.61 Å", "elastic constant C₄₄": "with a, b and c as the axes of 4.60, 7.40 and 7.61 Å", "elastic constant C₆₆": "with a, b and c as the axes of 4.60, 7.40 and 7.61 Å"}}, {"method": "MS2", "program": "VASP 6.6.1", "structure_from": "MS2", "calculation": "small strains", "values": {"bulk modulus": 50.9, "isotropic shear modulus": 28.1, "isotropic Young's modulus": 71.2, "isotropic Poisson's ratio": 0.267, "elastic constant C₁₁": 116, "elastic constant C₁₂": 15.5, "elastic constant C₁₃": 38.5, "elastic constant C₃₃": 73.7, "elastic constant C₄₄": 26.6, "elastic constant C₆₆": 19.4}, "details": {"elastic constant C₁₁": "with a, b and c as the axes of 4.50, 7.28 and 7.43 Å", "elastic constant C₁₂": "with a, b and c as the axes of 4.50, 7.28 and 7.43 Å", "elastic constant C₁₃": "with a, b and c as the axes of 4.50, 7.28 and 7.43 Å", "elastic constant C₃₃": "with a, b and c as the axes of 4.50, 7.28 and 7.43 Å", "elastic constant C₄₄": "with a, b and c as the axes of 4.50, 7.28 and 7.43 Å", "elastic constant C₆₆": "with a, b and c as the axes of 4.50, 7.28 and 7.43 Å"}}, {"method": "OFR2", "program": "VASP 6.6.1", "structure_from": "OFR2", "calculation": "small strains", "values": {"bulk modulus": 52.6, "isotropic shear modulus": 27.8, "isotropic Young's modulus": 71.0, "isotropic Poisson's ratio": 0.275, "elastic constant C₁₁": 120, "elastic constant C₁₂": 17.1, "elastic constant C₁₃": 40.8, "elastic constant C₃₃": 77.2, "elastic constant C₄₄": 25.6, "elastic constant C₆₆": 19.2}, "details": {"elastic constant C₁₁": "with a, b and c as the axes of 4.47, 7.24 and 7.40 Å", "elastic constant C₁₂": "with a, b and c as the axes of 4.47, 7.24 and 7.40 Å", "elastic constant C₁₃": "with a, b and c as the axes of 4.47, 7.24 and 7.40 Å", "elastic constant C₃₃": "with a, b and c as the axes of 4.47, 7.24 and 7.40 Å", "elastic constant C₄₄": "with a, b and c as the axes of 4.47, 7.24 and 7.40 Å", "elastic constant C₆₆": "with a, b and c as the axes of 4.47, 7.24 and 7.40 Å"}}, {"method": "revTPSS", "program": "VASP 6.6.1", "structure_from": "revTPSS", "calculation": "small strains", "values": {"bulk modulus": 51.0, "isotropic shear modulus": 28.0, "isotropic Young's modulus": 71.0, "isotropic Poisson's ratio": 0.268, "elastic constant C₁₁": 118, "elastic constant C₁₂": 13.8, "elastic constant C₁₃": 36.4, "elastic constant C₃₃": 74.2, "elastic constant C₄₄": 25.1, "elastic constant C₆₆": 18.8}, "details": {"elastic constant C₁₁": "with a, b and c as the axes of 4.51, 7.26 and 7.41 Å", "elastic constant C₁₂": "with a, b and c as the axes of 4.51, 7.26 and 7.41 Å", "elastic constant C₁₃": "with a, b and c as the axes of 4.51, 7.26 and 7.41 Å", "elastic constant C₃₃": "with a, b and c as the axes of 4.51, 7.26 and 7.41 Å", "elastic constant C₄₄": "with a, b and c as the axes of 4.51, 7.26 and 7.41 Å", "elastic constant C₆₆": "with a, b and c as the axes of 4.51, 7.26 and 7.41 Å"}}, {"method": "r²SCAN", "program": "our DFT code", "structure_from": "r²SCAN", "calculation": "small strains", "values": {"bulk modulus": 50.3, "isotropic shear modulus": 27.0, "isotropic Young's modulus": 68.6, "isotropic Poisson's ratio": 0.272, "elastic constant C₁₁": 117, "elastic constant C₁₂": 14.5, "elastic constant C₁₃": 37.1, "elastic constant C₃₃": 73.6, "elastic constant C₄₄": 24.2, "elastic constant C₆₆": 18.0}, "details": {"elastic constant C₁₁": "with a, b and c as the axes of 4.54, 7.33 and 7.44 Å", "elastic constant C₁₂": "with a, b and c as the axes of 4.54, 7.33 and 7.44 Å", "elastic constant C₁₃": "with a, b and c as the axes of 4.54, 7.33 and 7.44 Å", "elastic constant C₃₃": "with a, b and c as the axes of 4.54, 7.33 and 7.44 Å", "elastic constant C₄₄": "with a, b and c as the axes of 4.54, 7.33 and 7.44 Å", "elastic constant C₆₆": "with a, b and c as the axes of 4.54, 7.33 and 7.44 Å"}, "vCPU_hours": 2.7, "H100_GPU_hours": 0.014, "longest_run": "Our DFT code, r²SCAN relaxation in a fixed cell for the elastic constants (6 atoms, 15×15×15 k-mesh, 5 steps): 4.0 min on 16 vCPUs (AMD EPYC)"}, {"method": "r²SCAN", "program": "VASP 6.6.1", "structure_from": "r²SCAN", "calculation": "small strains", "values": {"bulk modulus": 50.6, "isotropic shear modulus": 26.9, "isotropic Young's modulus": 68.5, "isotropic Poisson's ratio": 0.275, "elastic constant C₁₁": 117, "elastic constant C₁₂": 14.9, "elastic constant C₁₃": 37.4, "elastic constant C₃₃": 73.4, "elastic constant C₄₄": 24.0, "elastic constant C₆₆": 18.0}, "details": {"elastic constant C₁₁": "with a, b and c as the axes of 4.53, 7.32 and 7.45 Å", "elastic constant C₁₂": "with a, b and c as the axes of 4.53, 7.32 and 7.45 Å", "elastic constant C₁₃": "with a, b and c as the axes of 4.53, 7.32 and 7.45 Å", "elastic constant C₃₃": "with a, b and c as the axes of 4.53, 7.32 and 7.45 Å", "elastic constant C₄₄": "with a, b and c as the axes of 4.53, 7.32 and 7.45 Å", "elastic constant C₆₆": "with a, b and c as the axes of 4.53, 7.32 and 7.45 Å"}}, {"method": "r²SCAN+D3", "program": "our DFT code", "structure_from": "r²SCAN+D3", "calculation": "small strains", "values": {"bulk modulus": 53.7, "isotropic shear modulus": 28.7, "isotropic Young's modulus": 73.1, "isotropic Poisson's ratio": 0.273, "elastic constant C₁₁": 125, "elastic constant C₁₂": 15.0, "elastic constant C₁₃": 38.2, "elastic constant C₃₃": 78.0, "elastic constant C₄₄": 25.1, "elastic constant C₆₆": 19.3}, "details": {"elastic constant C₁₁": "with a, b and c as the axes of 4.50, 7.26 and 7.36 Å", "elastic constant C₁₂": "with a, b and c as the axes of 4.50, 7.26 and 7.36 Å", "elastic constant C₁₃": "with a, b and c as the axes of 4.50, 7.26 and 7.36 Å", "elastic constant C₃₃": "with a, b and c as the axes of 4.50, 7.26 and 7.36 Å", "elastic constant C₄₄": "with a, b and c as the axes of 4.50, 7.26 and 7.36 Å", "elastic constant C₆₆": "with a, b and c as the axes of 4.50, 7.26 and 7.36 Å"}, "vCPU_hours": 3.4, "longest_run": "Our DFT code, r²SCAN+D3 relaxation in a fixed cell for the elastic constants (6 atoms, 15×15×15 k-mesh, 4 steps): 2.4 min on 16 vCPUs (Intel Xeon)"}, {"method": "r²SCAN+D4", "program": "our DFT code", "structure_from": "r²SCAN+D4", "calculation": "small strains", "values": {"bulk modulus": 51.7, "isotropic shear modulus": 27.7, "isotropic Young's modulus": 70.5, "isotropic Poisson's ratio": 0.273, "elastic constant C₁₁": 120, "elastic constant C₁₂": 14.8, "elastic constant C₁₃": 37.6, "elastic constant C₃₃": 75.5, "elastic constant C₄₄": 24.6, "elastic constant C₆₆": 18.5}, "details": {"elastic constant C₁₁": "with a, b and c as the axes of 4.52, 7.30 and 7.41 Å", "elastic constant C₁₂": "with a, b and c as the axes of 4.52, 7.30 and 7.41 Å", "elastic constant C₁₃": "with a, b and c as the axes of 4.52, 7.30 and 7.41 Å", "elastic constant C₃₃": "with a, b and c as the axes of 4.52, 7.30 and 7.41 Å", "elastic constant C₄₄": "with a, b and c as the axes of 4.52, 7.30 and 7.41 Å", "elastic constant C₆₆": "with a, b and c as the axes of 4.52, 7.30 and 7.41 Å"}, "vCPU_hours": 3.8, "longest_run": "Our DFT code, r²SCAN+D4 relaxation in a fixed cell for the elastic constants (6 atoms, 15×15×15 k-mesh, 5 steps): 4.1 min on 16 vCPUs (Intel Xeon)"}, {"method": "r²SCAN+rVV10", "program": "our DFT code", "structure_from": "r²SCAN+rVV10", "calculation": "small strains", "values": {"bulk modulus": 52.5, "isotropic shear modulus": 28.1, "isotropic Young's modulus": 71.5, "isotropic Poisson's ratio": 0.273, "elastic constant C₁₁": 122, "elastic constant C₁₂": 14.9, "elastic constant C₁₃": 37.9, "elastic constant C₃₃": 76.5, "elastic constant C₄₄": 24.9, "elastic constant C₆₆": 18.7}, "details": {"elastic constant C₁₁": "with a, b and c as the axes of 4.52, 7.29 and 7.39 Å", "elastic constant C₁₂": "with a, b and c as the axes of 4.52, 7.29 and 7.39 Å", "elastic constant C₁₃": "with a, b and c as the axes of 4.52, 7.29 and 7.39 Å", "elastic constant C₃₃": "with a, b and c as the axes of 4.52, 7.29 and 7.39 Å", "elastic constant C₄₄": "with a, b and c as the axes of 4.52, 7.29 and 7.39 Å", "elastic constant C₆₆": "with a, b and c as the axes of 4.52, 7.29 and 7.39 Å"}, "vCPU_hours": 3.1, "longest_run": "Our DFT code, r²SCAN+rVV10 relaxation in a fixed cell for the elastic constants (6 atoms, 15×15×15 k-mesh, 4 steps): 2.6 min on 16 vCPUs (Intel Xeon)"}, {"method": "r²SCAN, Reuss's bound at 300 K", "program": "Our DFT code; the learned potential PET-OMAD; the learned potential PET-MAD; the learned potential PET-OMat", "structure_from": "r²SCAN", "calculation": "quasi-harmonic phonons", "notes": ["Learned potentials only chose its wavevectors and screened its stability."], "values": {"bulk modulus": 45.7}, "details": {"bulk modulus": "and 49.5 at 0 K without vibrations"}, "vCPU_hours": 2.1, "longest_run": "Our DFT code, r²SCAN single point (12 atoms, 140 k-points): 36 s on 16 vCPUs (AMD EPYC)"}, {"method": "SCAN", "program": "VASP 6.6.1", "structure_from": "SCAN", "calculation": "small strains", "values": {"bulk modulus": 52.3, "isotropic shear modulus": 28.8, "isotropic Young's modulus": 73.0, "isotropic Poisson's ratio": 0.267, "elastic constant C₁₁": 121, "elastic constant C₁₂": 14.7, "elastic constant C₁₃": 39.7, "elastic constant C₃₃": 78.6, "elastic constant C₄₄": 27.0, "elastic constant C₆₆": 18.4}, "details": {"elastic constant C₁₁": "with a, b and c as the axes of 4.51, 7.29 and 7.38 Å", "elastic constant C₁₂": "with a, b and c as the axes of 4.51, 7.29 and 7.38 Å", "elastic constant C₁₃": "with a, b and c as the axes of 4.51, 7.29 and 7.38 Å", "elastic constant C₃₃": "with a, b and c as the axes of 4.51, 7.29 and 7.38 Å", "elastic constant C₄₄": "with a, b and c as the axes of 4.51, 7.29 and 7.38 Å", "elastic constant C₆₆": "with a, b and c as the axes of 4.51, 7.29 and 7.38 Å"}}], "hybrid functionals": [{"method": "B3LYP", "program": "our DFT code", "structure_from": "B3LYP", "calculation": "small strains in a hybrid", "notes": ["Our DFT code strained the relaxed crystal in B3LYP. Its stresses are corrected for a coarse k-mesh by runs of r²SCAN."], "values": {"bulk modulus": 39.3, "isotropic shear modulus": 21.8, "isotropic Young's modulus": 55.2, "isotropic Poisson's ratio": 0.266, "elastic constant C₁₁": 102, "elastic constant C₁₂": 8.5, "elastic constant C₁₃": 23.2, "elastic constant C₃₃": 70.3, "elastic constant C₄₄": 18.9, "elastic constant C₆₆": 13.3}, "details": {"elastic constant C₁₁": "with a, b and c as the axes of 4.66, 7.48 and 7.67 Å", "elastic constant C₁₂": "with a, b and c as the axes of 4.66, 7.48 and 7.67 Å", "elastic constant C₁₃": "with a, b and c as the axes of 4.66, 7.48 and 7.67 Å", "elastic constant C₃₃": "with a, b and c as the axes of 4.66, 7.48 and 7.67 Å", "elastic constant C₄₄": "with a, b and c as the axes of 4.66, 7.48 and 7.67 Å", "elastic constant C₆₆": "with a, b and c as the axes of 4.66, 7.48 and 7.67 Å"}, "vCPU_hours": 24, "longest_run": "Our DFT code, B3LYP single point for the elastic constants (6 atoms, 144 k-points): 34 min on 16 vCPUs (Intel Xeon)", "notes_on_the_results": {"notes": ["With 144 k-points on the coarse mesh in place of 128, the bulk and shear moduli are 38.9 and 20.7 GPa, and single strains' stiffnesses move by up to 15%."]}}, {"method": "HSE06", "program": "our DFT code", "structure_from": "HSE06", "calculation": "small strains in HSE06", "notes": ["Our DFT code strained the relaxed crystal in HSE06. Its stresses are corrected for a coarse k-mesh by runs of r²SCAN."], "values": {"bulk modulus": 43.1, "isotropic shear modulus": 25.5, "isotropic Young's modulus": 64.0, "isotropic Poisson's ratio": 0.252, "elastic constant C₁₁": 104, "elastic constant C₁₂": 11.2, "elastic constant C₁₃": 29.6, "elastic constant C₃₃": 67.1, "elastic constant C₄₄": 22.8, "elastic constant C₆₆": 18.3}, "details": {"elastic constant C₁₁": "with a, b and c as the axes of 4.62, 7.40 and 7.63 Å", "elastic constant C₁₂": "with a, b and c as the axes of 4.62, 7.40 and 7.63 Å", "elastic constant C₁₃": "with a, b and c as the axes of 4.62, 7.40 and 7.63 Å", "elastic constant C₃₃": "with a, b and c as the axes of 4.62, 7.40 and 7.63 Å", "elastic constant C₄₄": "with a, b and c as the axes of 4.62, 7.40 and 7.63 Å", "elastic constant C₆₆": "with a, b and c as the axes of 4.62, 7.40 and 7.63 Å"}, "vCPU_hours": 8.9, "longest_run": "Our DFT code, HSE06 relaxation in a fixed cell for the elastic constants (6 atoms, 144 k-points, 5 steps): 3.5 min on 16 vCPUs (AMD EPYC)", "notes_on_the_results": {"notes": ["With 192 k-points on the coarse mesh in place of 144, the bulk and shear moduli are 43.0 and 24.6 GPa, and single strains' stiffnesses move by up to 8%."]}}, {"method": "HSE06+D3", "program": "our DFT code", "structure_from": "HSE06+D3", "calculation": "small strains in HSE06", "notes": ["Our DFT code strained the relaxed crystal in HSE06+D3. Its stresses are corrected for a coarse k-mesh by runs of r²SCAN+rVV10."], "values": {"bulk modulus": 51.5, "isotropic shear modulus": 29.7, "isotropic Young's modulus": 74.7, "isotropic Poisson's ratio": 0.258, "elastic constant C₁₁": 126, "elastic constant C₁₂": 11.3, "elastic constant C₁₃": 31.6, "elastic constant C₃₃": 77.1, "elastic constant C₄₄": 24.2, "elastic constant C₆₆": 21.4}, "details": {"elastic constant C₁₁": "with a, b and c as the axes of 4.53, 7.20 and 7.40 Å", "elastic constant C₁₂": "with a, b and c as the axes of 4.53, 7.20 and 7.40 Å", "elastic constant C₁₃": "with a, b and c as the axes of 4.53, 7.20 and 7.40 Å", "elastic constant C₃₃": "with a, b and c as the axes of 4.53, 7.20 and 7.40 Å", "elastic constant C₄₄": "with a, b and c as the axes of 4.53, 7.20 and 7.40 Å", "elastic constant C₆₆": "with a, b and c as the axes of 4.53, 7.20 and 7.40 Å"}, "vCPU_hours": 12, "longest_run": "Our DFT code, HSE06+D3 relaxation in a fixed cell for the elastic constants (6 atoms, 144 k-points, 3 steps): 4.8 min on 16 vCPUs (AMD EPYC)", "notes_on_the_results": {"notes": ["With 192 k-points on the coarse mesh in place of 144, the bulk and shear moduli are 51.5 and 29.2 GPa, and single strains' stiffnesses move by up to 4%."]}}, {"method": "HSEsol", "program": "our DFT code", "structure_from": "HSEsol", "calculation": "small strains in a hybrid", "notes": ["Our DFT code strained the relaxed crystal in HSEsol. Its stresses are corrected for a coarse k-mesh by runs of r²SCAN."], "values": {"bulk modulus": 47.8, "isotropic shear modulus": 27.6, "isotropic Young's modulus": 69.4, "isotropic Poisson's ratio": 0.258, "elastic constant C₁₁": 116, "elastic constant C₁₂": 11.4, "elastic constant C₁₃": 31.6, "elastic constant C₃₃": 72.9, "elastic constant C₄₄": 23.8, "elastic constant C₆₆": 19.0}, "details": {"elastic constant C₁₁": "with a, b and c as the axes of 4.57, 7.31 and 7.47 Å", "elastic constant C₁₂": "with a, b and c as the axes of 4.57, 7.31 and 7.47 Å", "elastic constant C₁₃": "with a, b and c as the axes of 4.57, 7.31 and 7.47 Å", "elastic constant C₃₃": "with a, b and c as the axes of 4.57, 7.31 and 7.47 Å", "elastic constant C₄₄": "with a, b and c as the axes of 4.57, 7.31 and 7.47 Å", "elastic constant C₆₆": "with a, b and c as the axes of 4.57, 7.31 and 7.47 Å"}, "vCPU_hours": 13, "longest_run": "Our DFT code, HSEsol relaxation in a fixed cell for the elastic constants (6 atoms, 144 k-points, 3 steps): 5.3 min on 16 vCPUs (Intel Xeon)", "notes_on_the_results": {"notes": ["With 192 k-points on the coarse mesh in place of 144, the bulk and shear moduli are 47.8 and 27.0 GPa, and single strains' stiffnesses move by up to 5%."]}}, {"method": "PBE0", "program": "our DFT code", "structure_from": "PBE0", "calculation": "small strains in a hybrid", "notes": ["Our DFT code strained the relaxed crystal in PBE0. Its stresses are corrected for a coarse k-mesh by runs of r²SCAN."], "values": {"bulk modulus": 44.2, "isotropic shear modulus": 25.5, "isotropic Young's modulus": 64.2, "isotropic Poisson's ratio": 0.258, "elastic constant C₁₁": 111, "elastic constant C₁₂": 11.1, "elastic constant C₁₃": 27.0, "elastic constant C₃₃": 68.6, "elastic constant C₄₄": 20.0, "elastic constant C₆₆": 19.3}, "details": {"elastic constant C₁₁": "with a, b and c as the axes of 4.62, 7.39 and 7.58 Å", "elastic constant C₁₂": "with a, b and c as the axes of 4.62, 7.39 and 7.58 Å", "elastic constant C₁₃": "with a, b and c as the axes of 4.62, 7.39 and 7.58 Å", "elastic constant C₃₃": "with a, b and c as the axes of 4.62, 7.39 and 7.58 Å", "elastic constant C₄₄": "with a, b and c as the axes of 4.62, 7.39 and 7.58 Å", "elastic constant C₆₆": "with a, b and c as the axes of 4.62, 7.39 and 7.58 Å"}, "vCPU_hours": 18, "longest_run": "Our DFT code, PBE0 relaxation in a fixed cell for the elastic constants (6 atoms, 144 k-points, 5 steps): 8.4 min on 16 vCPUs (Intel Xeon)", "notes_on_the_results": {"notes": ["With 192 k-points on the coarse mesh in place of 144, the bulk and shear moduli are 44.0 and 25.9 GPa, and single strains' stiffnesses move by up to 16%."]}}, {"method": "r²SCAN0", "program": "our DFT code", "structure_from": "r²SCAN0", "calculation": "small strains in a hybrid", "notes": ["Our DFT code strained the relaxed crystal in r²SCAN0. Its stresses are corrected for a coarse k-mesh by runs of r²SCAN."], "values": {"bulk modulus": 47.2, "isotropic shear modulus": 27.6, "isotropic Young's modulus": 69.3, "isotropic Poisson's ratio": 0.255, "elastic constant C₁₁": 118, "elastic constant C₁₂": 10.3, "elastic constant C₁₃": 31.2, "elastic constant C₃₃": 72.3, "elastic constant C₄₄": 21.4, "elastic constant C₆₆": 20.4}, "details": {"elastic constant C₁₁": "with a, b and c as the axes of 4.59, 7.37 and 7.52 Å", "elastic constant C₁₂": "with a, b and c as the axes of 4.59, 7.37 and 7.52 Å", "elastic constant C₁₃": "with a, b and c as the axes of 4.59, 7.37 and 7.52 Å", "elastic constant C₃₃": "with a, b and c as the axes of 4.59, 7.37 and 7.52 Å", "elastic constant C₄₄": "with a, b and c as the axes of 4.59, 7.37 and 7.52 Å", "elastic constant C₆₆": "with a, b and c as the axes of 4.59, 7.37 and 7.52 Å"}, "vCPU_hours": 17, "longest_run": "Our DFT code, r²SCAN0 relaxation in a fixed cell for the elastic constants (6 atoms, 144 k-points, 4 steps): 13 min on 16 vCPUs (Intel Xeon)", "notes_on_the_results": {"notes": ["With 192 k-points on the coarse mesh in place of 144, the bulk and shear moduli are 46.9 and 26.9 GPa, and single strains' stiffnesses move by up to 10%."]}}, {"method": "r²SCANh", "program": "our DFT code", "structure_from": "r²SCANh", "calculation": "small strains in a hybrid", "notes": ["Our DFT code strained the relaxed crystal in r²SCANh. Its stresses are corrected for a coarse k-mesh by runs of r²SCAN."], "values": {"bulk modulus": 48.9, "isotropic shear modulus": 27.8, "isotropic Young's modulus": 70.0, "isotropic Poisson's ratio": 0.261, "elastic constant C₁₁": 119, "elastic constant C₁₂": 12.5, "elastic constant C₁₃": 33.1, "elastic constant C₃₃": 74.6, "elastic constant C₄₄": 23.7, "elastic constant C₆₆": 19.2}, "details": {"elastic constant C₁₁": "with a, b and c as the axes of 4.57, 7.33 and 7.47 Å", "elastic constant C₁₂": "with a, b and c as the axes of 4.57, 7.33 and 7.47 Å", "elastic constant C₁₃": "with a, b and c as the axes of 4.57, 7.33 and 7.47 Å", "elastic constant C₃₃": "with a, b and c as the axes of 4.57, 7.33 and 7.47 Å", "elastic constant C₄₄": "with a, b and c as the axes of 4.57, 7.33 and 7.47 Å", "elastic constant C₆₆": "with a, b and c as the axes of 4.57, 7.33 and 7.47 Å"}, "vCPU_hours": 14, "longest_run": "Our DFT code, r²SCANh relaxation in a fixed cell for the elastic constants (6 atoms, 144 k-points, 5 steps): 7.6 min on 16 vCPUs (Intel Xeon)", "notes_on_the_results": {"notes": ["With 192 k-points on the coarse mesh in place of 144, the bulk and shear moduli are 48.8 and 27.4 GPa, and single strains' stiffnesses move by up to 5%."]}}], "the RPA": [{"method": "RPA", "program": "our DFT code", "structure_from": "r²SCAN", "calculation": "the RPA on the bulk modulus", "uncertainty_of_the_calculation": {"bulk modulus": 2.6}, "values": {"bulk modulus": 46.6}, "vCPU_hours": 699, "longest_run": "Our DFT code, RPA@r²SCAN total energy at reduced cutoffs with its ground state (6 atoms, 5×5×5 k-mesh, 230 empty bands, 200 eV response cutoff): 3.4 h on 32 vCPUs (Intel Xeon)"}]}, "without_a_value": [{"methods": ["AFQMC on the volume, on r²SCAN in our DFT code"], "why": "Our set-up doesn't run it: As it's set up here, AFQMC walks closed shells at one k-point, so it takes only an insulator without moments, and this crystal isn't one."}, {"methods": ["quasi-harmonic phonons in a learned potential (potential: PET-OMAD), on r²SCAN in our DFT code"], "why": "It ran, and gave no value of this that we count. Its report says: The bulk modulus, 46.3 GPa in the static crystal, changes far more steeply with that than a crystal's usually does. So the 31.1 GPa that it comes to when warm isn't counted as a result, and the coefficients, which are divided by it, are less sure."}], "notes_on_the_results": {"notes_on_several_methods": [{"methods": ["BLYP", "BLYP, Hill's mean", "BLYP, Reuss's bound, as under hydrostatic pressure", "vdW-DF2", "vdW-DF2, Hill's mean", "vdW-DF2, Reuss's bound, as under hydrostatic pressure"], "note": "Its relaxed structure has space group P6/mmm."}]}}